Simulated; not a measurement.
{"formula": "Na2LiScCl6", "space_group": "R3", "property": "band gap", "method": {"name": "HSE06, without phonons or spin–orbit coupling, but for the values that name the coupling", "program": "dft"}, "notes": ["Coordinates of k are in the reciprocal axes of the conventional cell."], "structure": {"cell": {"a": 6.719, "c": 17.669}, "sites": [["Na", "3a", 0, 0, 0], ["Na", "3a", 0, 0, 0.4934], ["Li", "3a", 0, 0, 0.2086], ["Sc", "3a", 0, 0, 0.6975], ["Cl", "9b", 0.0028, 0.387, 0.4412], ["Cl", "9b", 0.0568, 0.7057, 0.2774]], "relaxed_in": "r²SCAN", "starting_structure": "a calculated one from the Alexandria database"}, "values": {"band_gap_eV": 5.62, "gap_type": "indirect", "valence_top_at": "Γ", "conduction_bottom_at": "zone-boundary point k = (0.5, 0, 0.5)", "least_direct_gap_eV": 5.67, "least_direct_gap_at": "Γ", "band_gap_with_spin_orbit_eV": 5.6}, "ground_state": {"method": "r²SCAN", "program": "dft", "energy_above_hull_meV_per_atom": 11, "band_gap_eV": 4.48, "magnetic_order": "none"}, "notes_on_the_results": {"notes": ["The gap with spin–orbit coupling is HSE06's, less the 0.02 eV that the coupling takes from the gap in r²SCAN on this structure."], "on_the_method": {"known_error": "In our tests on ten ionic halides to which it gave 4 to 6 eV, HSE06 was 1.1 to 2.6 eV narrower than the measured band gap."}}, "run_times": {"this_property": ["HSE06 single point with band energies (10 atoms, 3×3×3 k-mesh, bands at 3 k-points): 9 s on 16 vCPUs (AMD EPYC).", "r²SCAN+SOC single point with band energies (10 atoms, 50 k-points, with a search for the band edges over many further k-points): 19 s on 16 vCPUs (Intel Xeon).", "Together these used 7.5 vCPU-minutes.", "Of these, the runs added for a study of the band edges with spin–orbit coupling (methods run: r²SCAN+SOC) used 5.1 vCPU-minutes.", "A calculation may also rest on runs that weren't added for it."]}}